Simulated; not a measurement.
{"formula": "Ta3Ir4Ga", "space_group": "Pmmm", "property": "orbital make-up of the electronic states", "method": {"name": "r²SCAN, with Löwdin's projections of the states", "program": "our DFT code", "known_error": "In our tests on 61 crystals, our DFT code and VASP agreed within 0.05 eV on a centre and 1 point on a share nine times in ten, but another choice of orbitals often changes a share by 10 to 60% of itself, and typically moves a centre by 0.1 eV, or by 0.3 for an early metal's d and 0.7 for a metal's p."}, "notes": ["Our DFT code projects the states on free atoms' orbitals, made orthogonal by Löwdin's method, and our own script averages over energy, so counts and shares are approximate.", "A shell's centre is the mean energy of the middle 80% of its filled states, over all its element's atoms, and its marks are the means around their 10% and 90% points. Its count includes its share of the bonds, so a formally empty shell has one too.", "Energies are from the Fermi level, and states are counted down to −12 eV, or −17 for Ta 5d, Ga 4s and Ga 4p. A shell may have gaps between its marks, so its centre is a mean and needn't be a level. Weight in a distant band can pull a mark far out, and the centre too.", "Densities of states are of both spins, and are converged to about 5%, except beside narrow peaks and in dips. Those at the Fermi level are averaged over about 0.1 eV, so beside a steep edge they take in its tail.", "The rest of the states lies in shells that aren't named, such as most elements' outer s, or in no orbital, as between the atoms. Most metals' empty p shells aren't projected on, so their neighbours' counts and shares take in part of that weight.", "These states are calculated without spin–orbit coupling, which would split Ir 5d and Ta 5d."], "values": {"filled_shells": {"Ta 5d": {"electrons_per_atom": 3.9, "centre_eV": -3.24, "lower_mark_eV": -6.0, "upper_mark_eV": -0.4}, "Ir 5d": {"electrons_per_atom": 7.9, "centre_eV": -3.51, "lower_mark_eV": -5.8, "upper_mark_eV": -1.3}, "Ga 4s": {"electrons_per_atom": 1.1, "centre_eV": -7.91, "lower_mark_eV": -10.5, "upper_mark_eV": -2.6}, "Ga 4p": {"electrons_per_atom": 2.3, "centre_eV": -4.69, "lower_mark_eV": -8.5, "upper_mark_eV": -1.1}}, "states_at_the_fermi_level_per_eV_per_atom": 0.6, "mean_states_per_eV_per_atom_in_ranges_from_the_fermi_level": {"−1.5 to 0 eV": 0.65, "−0.3 to 0 eV": 0.63, "0 to 0.3 eV": 0.64, "0 to 1.5 eV": 0.54}, "shares_at_the_fermi_level_percent": {"Ta 5d": 56, "Ir 5d": 32, "Ga 4p": 4, "the rest": 8}, "states_at_the_fermi_level_per_eV_per_atom_of_its_element": {"Ta 5d": 0.89, "Ir 5d": 0.38, "Ga 4s": 0.022, "Ga 4p": 0.19}}, "structure": {"cell": {"a": 2.859, "b": 3.755, "c": 11.525}, "sites": [["Ta", "1a", 0, 0, 0], ["Ta", "2q", 0, 0, 0.2558], ["Ir", "2t", 0.5, 0.5, 0.1253], ["Ir", "2t", 0.5, 0.5, 0.3797], ["Ga", "1c", 0, 0, 0.5]], "relaxed_in": "r²SCAN", "starting_structure": "a calculated one from the Alexandria database"}, "ground_state": {"method": "r²SCAN", "program": "our DFT code", "energy_above_hull_meV_per_atom": 70, "magnetic_order": "none"}, "notes_on_the_results": {"notes": ["Within 1.5 eV of the Fermi level the density of states, per eV and atom and averaged over about 0.1 eV, is highest (0.73) at −0.70 eV. Within 1.5 eV of the Fermi level it is lowest (0.43) at +0.60 eV."]}, "run_times": {"this_property": ["Our DFT code, r²SCAN single point with density of states (8 atoms, 360 k-points, 2,484-point k-mesh for the density of states): 26 s on 16 vCPUs (AMD EPYC)."]}}